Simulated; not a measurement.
{"formula": "Ba3PtS2", "space_group": "Immm", "property": "orbital make-up of the electronic states", "method": {"name": "r²SCAN+rVV10, with Löwdin's projections of the states", "program": "our DFT code", "known_error": "In our tests on 61 crystals, our DFT code and VASP agreed within 0.05 eV on a centre and 1 point on a share nine times in ten, but another choice of orbitals often changes a share by 10 to 60% of itself, and typically moves a centre by 0.1 eV, or by 0.3 for an early metal's d and 0.7 for a metal's p."}, "notes": ["Our DFT code projects the states on free atoms' orbitals, made orthogonal by Löwdin's method, and our own script averages over energy, so counts and shares are approximate.", "A shell's centre is the mean energy of the middle 80% of its filled states, over all its element's atoms, and its marks are the means around their 10% and 90% points. Its count includes its share of the bonds, so a formally empty shell has one too.", "Energies are from the valence-band top, and states are counted down to −12 eV, or −17 for Ba 5p and S 3p. A shell may have gaps between its marks, so its centre is a mean and needn't be a level. Weight in a distant band can pull a mark far out, and the centre too.", "The shares of the highest filled and the lowest empty state are means over any states that are degenerate with them. Those within 0.3 eV can differ, since a flatter band nearby can outweigh that state.", "The empty d shell of Ba is projected on for the shares, and not for the counts.", "The d shell of Ba is wide enough to take in part of the neighbours' states, so its weight in the filled states can be too high.", "These states are calculated without spin–orbit coupling, which would split Ba 5p and Pt 5d.", "The remaining notes are on the crystal's structure and ground state.", "The gap in r²SCAN+rVV10 is typically 20 to 30% too narrow, by our tests.", "With spin–orbit coupling a gap in r²SCAN+rVV10 is usually too narrow, so it needn't be nearer the real one than the gap without."], "caution": "Some of these results are doubtful; see the notes after them.", "values": {"filled_shells": {"Ba 5p": {"electrons_per_atom": 6.0, "centre_eV": -11.75, "lower_mark_eV": -12.3, "upper_mark_eV": -10.9}, "Pt 5d": {"electrons_per_atom": 9.7, "centre_eV": -0.65, "lower_mark_eV": -1.1, "upper_mark_eV": -0.3}, "S 3p": {"electrons_per_atom": 5.4, "centre_eV": -1.0, "lower_mark_eV": -1.6, "upper_mark_eV": -0.4}}, "shares_within_0.3_eV_of_the_valence_band_top_percent": {"Pt 5d": 40, "S 3p": 31, "Ba 5d": 6, "the rest": 23}, "shares_within_0.3_eV_of_the_conduction_band_bottom_percent": {"Ba 5d": 71, "S 3p": 4, "Pt 5d": 1, "the rest": 24}, "shares_of_the_highest_filled_state_percent": {"Pt 5d": 31, "Ba 5d": 10, "S 3p": 9, "the rest": 50}, "shares_of_the_lowest_empty_state_percent": {"Ba 5d": 77, "S 3p": 3, "the rest": 20}}, "structure": {"cell": {"a": 4.498, "b": 6.372, "c": 13.556}, "sites": [["Ba", "2a", 0, 0, 0], ["Ba", "4i", 0, 0, 0.3329], ["Pt", "2d", 0.5, 0, 0.5], ["S", "4j", 0.5, 0, 0.1674]], "relaxed_in": "r²SCAN+rVV10", "starting_structure": "a calculated one from the Alexandria database"}, "ground_state": {"method": "r²SCAN+rVV10", "program": "our DFT code", "energy_above_hull_meV_per_atom": 61, "magnetic_order": "none"}, "notes_on_the_results": {"notes": ["The highest energy at which Ba 5p holds most of the states is −11.52 eV, and the next band begins 0.90 eV above that.", "The rest of the states lies in shells that aren't named, such as most elements' outer s, or in no orbital, as between the atoms. At the highest filled state it is so large that the named shells are a poor description. Most metals' empty p shells aren't projected on, so their neighbours' counts and shares take in part of that weight."]}, "run_times": {"this_property": ["Our DFT code, r²SCAN+rVV10 single point with density of states, 2 runs (6 atoms, 6×6×6 k-mesh, 13×13×13 k-mesh for the density of states): 19 to 21 s each on 16 vCPUs (AMD EPYC).", "Of these, the runs added for the analysis of the shells (methods run: r²SCAN+rVV10) used 5.1 vCPU-minutes.", "Of these, the runs added for the analysis of the band edges (methods run: r²SCAN+rVV10) used 5.6 vCPU-minutes.", "A calculation may also rest on runs that weren't added for it."]}}